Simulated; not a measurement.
{"formula": "Pt5InP", "space_group": "P4/mmm", "property": "vacancy", "of": {"defect": "Pt vacancy", "site": ["Pt", "1a", 0, 0, 0], "charge": 0}, "method": {"name": "r²SCAN supercell, relaxed in a fixed cell", "program": "dft", "known_error": "In 25 pure metals the vacancy's energy was 0.3 eV from the measured one on average and up to 1.1 eV off; no alloy or metallic compound was checked, and of magnetic compounds only two oxides, whose O vacancies were 0.3 and 0.9 eV too high."}, "notes": ["It is in a supercell of 56 atoms that repeats every 10.6 Å.", "In the compound the chemical potential of Pt is at most its element's, and wherever it is lower, the vacancy costs less by as much.", "An element's sites are numbered in the order in which the structure lists them.", "The values leave out spin–orbit coupling."], "structure": {"cell": {"a": 3.963, "c": 7.025}, "sites": [["Pt", "1a", 0, 0, 0], ["Pt", "4i", 0, 0.5, 0.2977], ["In", "1c", 0.5, 0.5, 0], ["P", "1b", 0, 0, 0.5]], "relaxed_in": "r²SCAN", "starting_structure": "a calculated one from the Materials Project"}, "values": {"formation_energy_with_its_atom_put_in_its_element_eV": 0.67, "the_same_with_no_atom_moved_eV": 0.87, "element_as": "fcc Pt (space group Fm-3m)", "change_of_net_moment_muB": 0.0}, "ground_state": {"method": "r²SCAN", "program": "dft", "energy_above_hull_meV_per_atom": 0, "magnetic_order": "none"}, "notes_on_the_results": {"notes": ["Of the sites that DFT relaxed, the cheapest is Pt1.", "Relaxing moves the nearest atoms: 4 In by 0.11 Å inwards; 8 Pt by 0.01 Å inwards.", "A learned potential (PET-OMat) gave DFT its first guesses, and found no other low minimum by pushing the atoms around this vacancy. Also relaxed: Pt2, 0.07 eV higher (its largest move is In's 0.16 Å)."]}, "run_times": {"this_property": ["The learned potential PET-OMat, relaxations of a supercell with a vacancy (55 atoms, 2 defect positions): 40 s on 16 vCPUs (AMD EPYC).", "r²SCAN relaxation in a fixed cell, 3 runs (16 k-points): from 16 s (55 atoms, 4 steps) to 36 s (55 atoms, 5 steps) on 16 vCPUs (AMD EPYC), summing to 72 s.", "r²SCAN single point, 7 runs (55 atoms): from 22 s (16 k-points, spin-polarised) to 2.0 min (192 k-points) on 16 vCPUs (AMD EPYC), summing to 5.7 min.", "r²SCAN single point, 3 runs: from 7 s (7 atoms, 128 k-points) to 50 s (55 atoms, 16 k-points) on 4 vCPUs (AMD EPYC), summing to 82 s.", "Together these used 2.1 vCPU-hours.", "Its runs, timed or not, include those on the perfect crystal, but not any shared ones behind its element's energy."]}}